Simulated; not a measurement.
{"formula": "TiFe", "space_group": "Pm-3m", "property": "the elastic constants, and the bulk, shear and Young's moduli", "method": {"name": "small strains, starting from the crystal as relaxed in AM05", "program": "VASP 6.6.1", "run_in": "AM05", "as_run": ["VASP strained the relaxed crystal, in AM05."], "in_general": "The cell is strained slightly along each independent direction, its atoms are relaxed, and the elastic constants are read from the stresses, in the ground state's own method and magnetic order. The moduli are Hill's means for a dense polycrystal at 0 K. They say how a perfect crystal gives at first, and nothing of when it yields or breaks. Our DFT code, VASP or ABINIT gives the forces and stresses, and our own scripts fit the constants to them. Outside our DFT code they also relax the atoms, and they correct VASP's stress for its cutoff."}, "notes": ["VASP strained the relaxed crystal, in AM05."], "structure": {"cell": {"a": 2.914}, "sites": [["Ti", "1a", 0, 0, 0], ["Fe", "1b", 0.5, 0.5, 0.5]], "relaxed_in": "AM05", "starting_structure": "a measured one from the Crystallography Open Database"}, "values": {"bulk_modulus_in_GPa": 210, "shear_modulus_in_GPa": 104, "Young's_modulus_in_GPa": 267}, "notes_on_the_results": {"notes": ["Elastic constants in GPa (atoms relaxed under strains of about 2%): C₁₁ = 419, C₁₂ = 105, C₄₄ = 78.1.", "A polycrystal, by Hill's mean: bulk modulus 210 GPa, shear modulus 104 GPa, Young's modulus 267 GPa, Poisson's ratio 0.29."]}, "run_times": {"this_calculation": ["The learned potential PET-OMat, finite-difference Hessian to precondition DFT's relaxation, 2 runs (2 atoms): 1 s each on 4 vCPUs (AMD EPYC).", "VASP, AM05 relaxation in a fixed cell for the elastic constants, 2 runs (2 atoms, 28×28×28 k-mesh, 1 step): 4.8 to 7.2 min each on 16 vCPUs (AMD EPYC).", "Together these used 3.2 vCPU-hours."]}}